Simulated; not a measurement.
{"formula": "Ta4CrRu3", "space_group": "P4/mmm", "property": "Mössbauer parameters", "of": {"nucleus": "99Ru"}, "method": {"name": "r²SCAN", "program": "dft", "known_error": "In our tests its isomer shifts missed 11 measured ones by 0.06 mm/s on average, of a range of 1.9."}, "notes": ["The parameters are for atoms at rest. Velocities are for the γ ray of 89.4 keV. The coupling is eQVzz, for the excited level's tabulated quadrupole moment Q of +231 mb (Stone, IAEA, INDC(NDS)-0833, 2021). A site's number counts its element's sites in the structure's order.", "The hyperfine field rests on the calculated magnetic order, leaves out its orbital and dipolar parts, which can be as large, and isn't given as a value. In our tests on two oxides, with parallel spins, it was 0.9 and 2.9 times the measured one.", "The isomer shift is against Ru metal, from the density at the nucleus by a straight line that is fitted to the measured shifts of 11 sites. Four of those are complex ions, which we calculated in salts of our own choice. We haven't compared this nucleus's calculated couplings with measured ones.", "Spin–orbit coupling is left out, which can move the gradients at and beside Ta. In our tests it moved some heavy elements' by next to nothing, and Bi's in Bi₂Se₃ by over half.", "The gradients are those of the magnetic state, whose order, uneven filling of the orbitals or slight distortion can give a site a gradient or an asymmetry that the structure's symmetry forbids.", "The remaining notes are on the crystal's structure and ground state.", "r²SCAN puts the magnetic metals Cr, Fe and Co too low in energy beside many of their compounds, so one that has been made can seem unstable, most of all where that element is among its competing phases.", "The magnetic orders were compared without spin–orbit coupling, which is strong on Ru, and can change which is lowest."], "caution": "The crystal's structure or ground state is in some doubt; see the notes after the results.", "structure": {"cell": {"a": 3.129, "c": 12.614}, "sites": [["Ta", "2g", 0, 0, 0.1171], ["Ta", "2g", 0, 0, 0.3736], ["Cr", "1c", 0.5, 0.5, 0], ["Ru", "1d", 0.5, 0.5, 0.5], ["Ru", "2h", 0.5, 0.5, 0.2492]], "relaxed_in": "r²SCAN", "starting_structure": "a calculated one from the Alexandria database"}, "values": {"sites": {"Ru1": {"isomer_shift_mm_per_s": 0.0, "quadrupole_coupling_mm_per_s": -0.03, "Vzz_1e21_V_per_m2": -0.43, "asymmetry": 0, "Vzz_axis": "along c", "contact_hyperfine_field_T": null}, "Ru2": {"isomer_shift_mm_per_s": -0.02, "quadrupole_coupling_mm_per_s": -0.12, "Vzz_1e21_V_per_m2": -1.6, "asymmetry": 0, "Vzz_axis": "along c", "contact_hyperfine_field_T": null}}, "mean_isomer_shift_mm_per_s": -0.01}, "ground_state": {"method": "r²SCAN", "program": "dft", "energy_above_hull_meV_per_atom": 47, "magnetic_order": "ferromagnetic", "kind_of_order_is_decided_in_this_method": false}, "notes_on_the_results": {"notes": ["At Ru1 the calculation gives a contact hyperfine field of +1.5 T, counted as positive along the crystal's net spin moment.", "At Ru2 the calculation gives a contact hyperfine field of −0.7 T, counted as positive along the crystal's net spin moment.", "By Löwdin's projections, Ru1's d orbitals hold 7.34 electrons, and dxy + dx²−y² − (dxz + dyz)/2 − dz² is +0.01, with z along the axis of Vzz; Ru2's d orbitals hold 7.34 electrons, and dxy + dx²−y² − (dxz + dyz)/2 − dz² is +0.03, with z along the axis of Vzz. These counts move charge from anions to cations, so they compare only between sites with like neighbours, and to about 0.03 electron. A positive imbalance makes Vzz more positive, but uneven p orbitals, which aren't counted, often outweigh it.", "The remaining notes are on the crystal's structure and ground state.", "The magnetic order is undecided, since the lowest states are too close to rank with confidence. DFT often gives a metal weak moments that the real one lacks, so this one's may not be real."]}, "run_times": {"this_property": ["r²SCAN single point with electric field gradients, 2 runs (8 atoms, spin-polarised): 37 s (1,536 k-points) and 63 s (3,200 k-points) on 16 vCPUs (AMD EPYC).", "r²SCAN single point (8 atoms, 784 k-points, spin-polarised): 1.8 min on 4 vCPUs (AMD EPYC).", "Together these used 34 vCPU-minutes."]}}